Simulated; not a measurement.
{"fragment": "SiCl2SiCl3", "formula": "Si2Cl5", "face": "Mo₃Si(110)", "about": "Part of a network of reactions for the thermal atomic layer deposition of Mo3Si on itself. The slab was cut from the crystal at rev-vdW-DF2's lattice (a = 4.891 Å), and is 6.7 Å thick, with its lowest 44% of atoms held and Si outermost. In rev-vdW-DF2 it had the lowest surface energy of 15 endings of 5 low-index faces that aren't polar, each in its smallest cell, at chemical potentials midway between those of the film's equilibria with its two neighbouring solids. In rev-vdW-DF2's tests of this slab with Cl, CO and an adatom, a finer k-mesh than the energies' moved an energy of adsorption by up to 0.008 eV (0.5%), a wider cell (where the site was the same) by 0.005 eV (0.3%), and more held layers by 0.05 eV (3.1%), where the percentages are of those energies' mean size.", "method": "Plane-wave PAW DFT. rev-vdW-DF2 made the structures and vibrations, from starts that learned potentials proposed, and r²SCAN+rVV10, optB88-vdW and RPBE are single points on those structures. optB88-vdW is close kin to rev-vdW-DF2, so their agreement shows little, and RPBE has no dispersion, so it binds large fragments too weakly. A star marks what is adsorbed. Each fragment is alone in its cell on a clean face, where a film that grows is crowded and rough. Energies are electronic, with no zero-point energy unless they say so. The slab is Mo48Si24, with its lowest 32 atoms held, in a cell of 1.35 nm² by 25 Å, with a dipole correction. Its k-mesh is 2×2 shifted for structures and 3×3 shifted for energies, which are extrapolated from a Gaussian smearing of 0.2 eV. Each energy had a search for lower electronic states. rev-vdW-DF2's also tested for a magnet, and the other methods have spin only where it found one. Free molecules and solids were relaxed in rev-vdW-DF2 too, in cells and meshes of their own, and each method has one cutoff for them and the slab. Atoms count as bonded within 1.22 times the sum of their covalent radii plus 0.1 Å, and hollows of different stacking aren't told apart. Wavenumbers are with the slab held still, so by the reduced mass the stretch of a bond to one of its atoms is too low, by up to about half where that atom is much the lighter.", "search": "The learned potential PET-MAD relaxed 112 starts, which were made by docking it at random sites. It then tried 96 changes to the lowest. Another learned potential relaxed 144 more starts. DFT relaxed 5 of the proposed structures.", "known_errors": ["Against 9 binding energies of H, O and small molecules on Ru, Rh and Ir, derived from measurements, the mean absolute error was 0.33 eV (29% of the mean size) in rev-vdW-DF2, 0.49 (43%) in r²SCAN+rVV10, 0.33 (29%) in optB88-vdW and 0.29 (25%) in RPBE. In rev-vdW-DF2, all of them were too strong. RPBE's error is mostly that of NH₃ and two alkanes, which it binds too weakly or not at all. In rev-vdW-DF2, 7 differences between them of over 0.2 eV (0.61 on average) were 25% off, and 100% had the right sign. So rev-vdW-DF2 missed our pass mark (0.2 eV and 25%, with differences under 50% off and 85% right in sign). Trends between faces are barely tested. No measured case had a halogen, a precursor or a large ligand, or was on Mo or a compound.", "A random 75 early fragments were searched again, about three times as hard and from another seed. In rev-vdW-DF2 that found a state over 0.1 eV lower (3% of a mean formation energy) in 6 of them, by at most 0.8 eV. The larger ones among them had had about 50 to 65 starts on PET-MAD, where later ones have 112."], "first_starts_that_became_something_else_on_PET-MAD": {"SiCl3SiCl* + Cl*": 15, "SiCl2SiCl2* + Cl*": 10, "SiCl3* + SiCl2*": 6, "SiCl4* + SiCl*": 1}, "formation_energy_eV": {"reaction": "5 HCl(g) + 2 SiH4(g) → SiCl2SiCl3* + 6.5 H2(g)", "rev-vdW-DF2": -5.73, "r²SCAN+rVV10": -5.78, "optB88-vdW": -5.87, "RPBE": -3.68, "range": "2.19 eV, 42% of their mean size (0.14 eV without RPBE)", "signs": "agree"}, "in_rev-vdW-DF2": {"bonded": "Si to 1 Mo and 1 Si; Cl to 1 Mo (×2)", "bonds_to_the_slab_Å": {"Si2–Mo(s)": [2.48], "Si2–Si(s)": [2.91], "Cl3–Mo(s)": [2.61], "Cl6–Mo(s)": [2.67]}, "own_bonds_Å": {"Cl1–Si2": 2.11, "Si2–Cl3": 2.25, "Si2–Si4": 2.4, "Si4–Cl5": 2.06, "Si4–Cl6": 2.15, "Si4–Cl7": 2.07}, "bader_charge_e": -0.54, "bader_charges_e": {"Cl1": -0.72, "Si2": 1.2, "Cl3": -0.68, "Si4": 1.82, "Cl5": -0.71, "Cl6": -0.72, "Cl7": -0.73}, "work_function_eV": {"clean": 4.7, "with_it": 5.1}, "d_band_centre_of_the_bonded_atoms_when_clean_eV": -0.28, "largest_move_of_a_slab_atom_Å": 0.15, "wavenumbers_cm-1": "27 50 51 58 78 91 101 112 130 155 166 185 189 202 245 319 343 450 470 531 541", "poses_and_their_eV_above_it_on_the_structures_mesh": [["Si to 1 Mo and 1 Si; Cl to 1 Mo (×2)", 0.0], ["Si to 1 Mo; Cl to 1 Mo (×2)", 0.03], ["Cl to 1 Mo (×2); Si to 1 Mo", 0.03], ["Si to 1 Mo; Cl to 1 Mo", 0.17], ["Si to 1 Mo; Cl to 1 Mo", 0.22]], "structure_Å": "Cl1 0.00 0.00 3.39; Si2 1.13 0.97 1.91; Cl3 0.32 3.06 2.13; Si4 3.14 1.55 3.08; Cl5 3.20 0.93 5.04; Cl6 4.73 0.44 2.17; Cl7 3.78 3.52 3.07; Mo(s) 1.19 0.19 -0.45; Si(s) 2.78 2.35 -0.06; Mo(s) 0.38 3.22 -0.47; Mo(s) 4.39 0.39 -0.48"}, "run_times": ["a search for a fragment's poses with the learned potential PET-MAD (79 atoms): 412 s on 16 vCPUs (AMD EPYC).", "relaxations with a learned potential, and not DFT (79 atoms): 15 s on one shared H100.", "rev-vdW-DF2 relaxation of a slab, 6 runs (72 to 79 atoms): 31 to 149 s each on 16 vCPUs (AMD EPYC, Intel Xeon).", "rev-vdW-DF2 single point on a slab, with a search for lower electronic states, 4 runs (72 to 79 atoms): 15 to 300 s each on 16 vCPUs (AMD EPYC).", "r²SCAN+rVV10 single point on a slab, with a search for lower electronic states, 2 runs (72 to 79 atoms): 108 to 197 s each on 16 vCPUs (AMD EPYC).", "optB88-vdW single point on a slab, with a search for lower electronic states, 2 runs (72 to 79 atoms): 43 to 74 s each on 16 vCPUs (AMD EPYC).", "RPBE single point on a slab, with a search for lower electronic states, 2 runs (72 to 79 atoms): 35 to 50 s each on 16 vCPUs (AMD EPYC).", "rev-vdW-DF2 force constants of an adsorbate by finite differences in the DFT code, 2 runs (79 atoms): 360 to 403 s each on 16 vCPUs (AMD EPYC)."]}